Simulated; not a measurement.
{"formula": "Ag4CdSi2S7", "space_group": "Cc", "property": "point defect", "of": {"defect": "Sm on Cd's site"}, "method": {"name": "HSE06 supercell at one k-point, with the atoms held where r²SCAN left them after a search in PBEsol, and corrected for its size, with the 4f electrons of Sm held in the core, as many as Sm³⁺ has", "program": "VASP 6.6.1, with our DFT code for the band gap and the permittivities, and pydefect 0.10.1 for the correction", "known_error": "This sort of defect wasn't checked systematically, but donors' levels deeper than 0.1 eV were 0.3 eV from measured ones on average, and anion vacancies' 0.5 eV; any level at which the 4f shell of Sm gains or loses an electron is missing, and so is any charge that needs one."}, "notes": ["Charges from +1 to −1 were calculated, in a supercell of 84 atoms whose images lie 10.6 Å apart. There, at one mean-value k-point, away from Γ, VASP relaxed eleven defect structures with PBEsol, and then, with r²SCAN, the best at each charge that the defect held. A relaxation stops, often at its first step in the second functional, once it is predicted to gain under 4 meV more in the first or 8 meV in the second, and that gain is counted. One that runs out of steps may have up to 50 meV left. The size correction (after Kumagai and Oba) uses a static permittivity of 9.4 to 9.5 by axis.", "This Sm has its usual valence at a charge of +1, so at −1 the last electrons may be trapped on the host's atoms beside it. Only the nearest neighbours are listed, so longer bonds may be left out.", "The remaining notes are on the crystal's structure and ground state.", "r²SCAN puts Cu's and Ag's filled d levels too high, so such a compound's gap is typically 0.6 to 1.1 eV too narrow, and can close."], "values": {"host_band_gap_eV": 2.38, "stable_charges": [1, -1], "transition_levels": [{"charges": "+1/-1", "above_valence_band_eV": 2.18, "below_conduction_band_eV": 0.2}]}, "structure": {"cell": {"a": 17.219, "b": 6.712, "c": 10.566, "beta": 93.35}, "sites": [["Ag", "4a", 0, 0.1034, 0], ["Ag", "4a", 0.0675, 0.2875, 0.3618], ["Ag", "4a", 0.219, 0.3033, 0.077], ["Ag", "4a", 0.2705, 0.1688, 0.46], ["Cd", "4a", 0.426, 0.1659, 0.1719], ["Si", "4a", 0.1362, 0.1856, 0.7157], ["Si", "4a", 0.3457, 0.3276, 0.7883], ["S", "4a", 0.0475, 0.3237, 0.8185], ["S", "4a", 0.1088, 0.1121, 0.1717], ["S", "4a", 0.1591, 0.3472, 0.5535], ["S", "4a", 0.2416, 0.1769, 0.8528], ["S", "4a", 0.3173, 0.3661, 0.2633], ["S", "4a", 0.3861, 0.1952, 0.6218], ["S", "4a", 0.4312, 0.2795, 0.9381]], "relaxed_in": "r²SCAN", "starting_structure": "a guess, made by putting other elements into another crystal's structure, and relaxing or resizing it with learned potentials"}, "ground_state": {"method": "r²SCAN", "program": "our DFT code", "energy_above_hull_meV_per_atom": 5, "magnetic_order": "none"}, "notes_on_the_results": {"notes": ["VASP then ran HSE06 on four of the defect's structures and on the perfect cell, with the atoms held. Those are the states that were stable in r²SCAN or might become so, and the hybrid hasn't tested any other charge. The valence-band top is the perfect cell's highest level, moved by r²SCAN's step from its k-point to the true top, and the gap of 2.4 eV is HSE06's by our DFT code.", "As the Fermi level rises through the gap, the defect's charge goes from +1 to −1. (+1/−1) lies 2.18 eV above the valence-band top and 0.20 eV below the conduction-band bottom. It takes more than one electron at once (negative U), and there the charge 0 lies 0.16 eV higher by a hydrogen-like estimate.", "Counting from the valence-band top, the study from r²SCAN's energies, in the same gap, has (+1/−1) at 2.10 eV.", "At a charge of +1, it has 4 S at 2.67 to 2.70 Å, where Cd had 4 S at 2.53 to 2.59 Å. At a charge of −1, it has 4 S at 2.71 to 2.81 Å and 1 Si at 2.88 Å, where Cd had 4 S at 2.53 to 2.59 Å, and lies 0.4 Å off the site, and one Si atom has moved 1.5 Å towards the defect's site.", "The 4f electrons of Sm are held in the core, so any band edge, level or trapping that they would bring is left out. At a charge of −1 the extra electrons spread widely from each of the search's usual starting structures that settled in PBEsol, whose conduction band lies too low. So four distorted starting structures were relaxed again at a k-point where that band lies 0.60 eV higher. The lowest structure that kept those electrons localised was relaxed in r²SCAN at the usual k-point, and kept them there too."]}, "run_times": {"this_property": ["Our DFT code, r²SCAN single point (28 atoms, 24 k-points): 44 s on 4 vCPUs (AMD EPYC).", "Our DFT code, HSE06 single point with band energies (28 atoms, 30 k-points, bands at 2 k-points): 7.4 min on 32 vCPUs (AMD EPYC).", "Our DFT code, r²SCAN single point with band energies (28 atoms, 36 k-points, bands at 4 k-points): 16 s on 16 vCPUs (AMD EPYC).", "Our DFT code, r²SCAN DFPT Γ-point phonons, permittivity and Born charges with their ground state (28 atoms, 24 k-points, further k-points of its own for the field's response): 5.5 min on 16 vCPUs (AMD EPYC).", "pydefect, finite-size charge corrections, 17 runs: 2 to 5 s each on 4 vCPUs, summing to 38 s.", "Its runs, timed or not, include those on the perfect crystal, and the semilocal search for the defect's structures."]}}